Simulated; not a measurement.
{"material": "amorphous Ti₀.₉Nd₀.₁O₁.₉₅ on InGaAs₂", "family": "amorphous insulators on silicon, germanium and other cubic channels", "design": {"channel": "InGaAs2", "host": "Ti", "guest": "Nd", "share": 0.1, "nitrogen": 0}, "what": "one periodic stack of amorphous Ti₀.₉Nd₀.₁O₁.₉₅ and InGaAs₂(001), with two interfaces", "formula": "Ga24In24Nd4Ti40As40O98", "method": "A stack is periodic, with two abrupt interfaces on InGaAs₂(001), and has no native oxide, interlayer, hydrogen or fixed charge. Both of the channel's faces end in Ga and In. The insulator has just enough extra anions to take the electrons of the faces' cut bonds. The channel is an unstrained, ordered cell of eight atoms, and not a random alloy. The insulator was melted and quenched between the faces by the learned potential PET-MAD, with every mass set to 25 u, under restraints that keep the channel whole, its back bonds free of anions, the anions apart and the film unpolarised. Then r²SCAN relaxed it for up to about eight steps at one k-point, with the channel's inner planes held, and lined up the two sides by the potentials at their atoms. The insulator's edges are medians over 6 cells of the glass alone, which PET-MAD quenched and r²SCAN relaxed. They are from PBE0 with 1/ε∞ of exact exchange, in one snapshot of PET-MAD's zero-point and 300 K vibrations. The channel's edges are HSE06's at r²SCAN's lattice, with the valence edge raised as spin–orbit coupling raises r²SCAN's. The code is our DFT code, but for the channel's lattice and spin–orbit shift and the glass's ε∞, which are VASP's.", "check_against_measurements": {"summary": "This method failed its check, against internal photoemission from one group on 12 channels and photoemission from seven groups on silicon. Between channels, a change in the insulator's conduction edge over the channel's valence edge was 0.68 eV off (root mean square), where 0.5 was allowed and predicting no change gives 0.70. A change of insulator was 0.69 eV off for electrons, against 0.64, and 0.87 for holes, against 0.92. Without silica, both were about twice as far off as predicting no change. Against internal photoemission, the conduction edges of insulators other than silica lay 0.5 eV too low on silicon, on average, and 0.5 eV too high on germanium. Barriers for holes were 0.7 eV too high on average, and Al₂O₃'s and HfO₂'s on silicon 0.9 to 2.3 eV too high. Nine of the alloy channels weren't compared, SiGe among them. The channel's gap, which the barrier for electrons subtracts, is unchecked, as are the density, the permittivity and the bonds.", "properties": {}}, "known_limit": "Where our DFT code holds a lanthanide's 4f shell in the core, it uses pslibrary's PAW files with an added f projector. That projector was set by agreement with VASP, so a repeat in VASP isn't wholly independent.", "caveats": ["The potential feels no long-range field, and it sets where the ions near the interface end up, and so the interface's dipole. Melting eight pairs again in r²SCAN moved their mean barriers by up to 0.7 eV, and the standard errors leave that out.", "A stack has a gap if r²SCAN gives it over 0.3 eV at its one k-point. The others are averaged in, and the mean is unsound if they are the majority.", "The learned potential treated Nd as La. DFT has Nd with its 4f shell in the core, so the edges leave out any 4f levels.", "By our own rule, a cell is partly crystallised if its cations' strongest Bragg peak is over half a perfect crystal's. Glassy ones have 0.15 to 0.4 of it, and some lie between.", "The hybrid's gaps of these glasses can miss those of real films by about 2 eV either way. Silica's is 9.9 eV against a measured 8.9 (Afanas'ev and Stesmans, 2000)."], "this_stack": {"electron_barrier_ev": 1.365, "hole_barrier_ev": 2.651, "r2scan_gap_at_one_k_point_ev": 1.243}, "mean_of_all_stacks": {"electron_barrier_ev": 1.483, "hole_barrier_ev": 2.534, "percent_with_a_gap": 100.0}, "partly_crystallised": false, "strongest_bragg_peak_of_the_cations": 0.269, "mean_atom_of_the_channel_faces": {"bonds_to_insulator_anions": 2.25, "bonds_to_insulator_cations": 0.188, "bonds_along_the_face": 0.0, "share_with_under_four_bonds": 0.0}, "largest_force_left_ev_angstrom": 0.053, "quench_ps": 14.1, "structure_from_learned_potential": {"lattice_angstrom": [[11.782, 0.0, 0.0], [0.0, 11.782, 0.0], [0.0, 0.0, 31.589]], "sites_fractional": [["Ga", 0.9774, 0.0088, 0.4618], ["In", 0.2089, 0.1892, 0.481], ["Ga", 0.0164, 0.4786, 0.4524], ["In", 0.2352, 0.7067, 0.4764], ["Ga", 0.5223, 0.0201, 0.466], ["In", 0.7705, 0.2756, 0.4548], ["Ga", 0.5533, 0.5214, 0.4827], ["In", 0.7876, 0.7733, 0.4643], ["As", 0.1346, 0.347, 0.4147], ["As", 0.3788, 0.127, 0.4258], ["As", 0.1104, 0.8659, 0.4274], ["As", 0.3919, 0.6109, 0.4271], ["As", 0.6131, 0.3905, 0.4198], ["As", 0.8812, 0.1277, 0.4107], ["As", 0.6155, 0.8686, 0.4236], ["As", 0.8963, 0.6251, 0.4174], ["Ga", 0.0039, 0.2509, 0.3689], ["In", 0.246, 0.9935, 0.3773], ["Ga", 0.0051, 0.7556, 0.3728], ["In", 0.257, 0.4996, 0.3747], ["Ga", 0.4982, 0.2546, 0.3756], ["In", 0.7417, 0.9928, 0.372], ["Ga", 0.4916, 0.7421, 0.3766], ["In", 0.7515, 0.5041, 0.3724], ["As", 0.1151, 0.125, 0.3263], ["As", 0.385, 0.375, 0.3263], ["As", 0.1151, 0.625, 0.3263], ["As", 0.385, 0.875, 0.3263], ["As", 0.6151, 0.125, 0.3263], ["As", 0.885, 0.375, 0.3263], ["As", 0.6151, 0.625, 0.3263], ["As", 0.885, 0.875, 0.3263], ["Ga", 0.0, 0.0, 0.2797], ["In", 0.25, 0.25, 0.2797], ["Ga", 0.0, 0.5, 0.2797], ["In", 0.25, 0.75, 0.2797], ["Ga", 0.5, 0.0, 0.2797], ["In", 0.75, 0.25, 0.2797], ["Ga", 0.5, 0.5, 0.2797], ["In", 0.75, 0.75, 0.2797], ["As", 0.1151, 0.375, 0.2331], ["As", 0.385, 0.125, 0.2331], ["As", 0.1151, 0.875, 0.2331], ["As", 0.385, 0.625, 0.2331], ["As", 0.6151, 0.375, 0.2331], ["As", 0.885, 0.125, 0.2331], ["As", 0.6151, 0.875, 0.2331], ["As", 0.885, 0.625, 0.2331], ["Ga", 0.0, 0.25, 0.1865], ["In", 0.25, 0.0, 0.1865], ["Ga", 0.0, 0.75, 0.1865], ["In", 0.25, 0.5, 0.1865], ["Ga", 0.5, 0.25, 0.1865], ["In", 0.75, 0.0, 0.1865], ["Ga", 0.5, 0.75, 0.1865], ["In", 0.75, 0.5, 0.1865], ["As", 0.1151, 0.125, 0.1399], ["As", 0.385, 0.375, 0.1399], ["As", 0.1151, 0.625, 0.1399], ["As", 0.385, 0.875, 0.1399], ["As", 0.6151, 0.125, 0.1399], ["As", 0.885, 0.375, 0.1399], ["As", 0.6151, 0.625, 0.1399], ["As", 0.885, 0.875, 0.1399], ["Ga", 0.9992, 0.0044, 0.0922], ["In", 0.25, 0.2509, 0.0902], ["Ga", 0.9967, 0.5053, 0.0934], ["In", 0.2417, 0.7558, 0.0921], ["Ga", 0.4989, 0.0026, 0.0934], ["In", 0.7461, 0.2536, 0.0933], ["Ga", 0.4954, 0.4999, 0.0937], ["In", 0.7521, 0.751, 0.0928], ["As", 0.1123, 0.3875, 0.0463], ["As", 0.3902, 0.1229, 0.0424], ["As", 0.1064, 0.8802, 0.0432], ["As", 0.3736, 0.6184, 0.0486], ["As", 0.6068, 0.3739, 0.0465], ["As", 0.8784, 0.1275, 0.0463], ["As", 0.6183, 0.8799, 0.0473], ["As", 0.8834, 0.6287, 0.044], ["Ga", 0.9686, 0.2841, 0.0065], ["In", 0.275, 0.969, 0.0004], ["Ga", 0.0085, 0.738, 0.994], ["In", 0.2208, 0.5307, 0.9963], ["Ga", 0.5257, 0.2308, 0.9958], ["In", 0.7353, 0.0161, 0.9979], ["Ga", 0.4931, 0.748, 0.0098], ["In", 0.7379, 0.503, 0.0027], ["Ti", 0.4364, 0.8729, 0.7542], ["O", 0.7146, 0.5802, 0.6777], ["O", 0.4568, 0.314, 0.9541], ["O", 0.374, 0.2779, 0.6079], ["O", 0.868, 0.7191, 0.6651], ["Ti", 0.2489, 0.7772, 0.5967], ["O", 0.9981, 0.4867, 0.9283], ["O", 0.7588, 0.3706, 0.7153], ["Ti", 0.3993, 0.869, 0.9174], ["O", 0.8578, 0.4932, 0.8623], ["Ti", 0.4402, 0.6952, 0.6637], ["O", 0.2223, 0.4706, 0.8443], ["Ti", 0.6006, 0.6333, 0.9232], ["O", 0.5613, 0.3592, 0.6663], ["O", 0.725, 0.0116, 0.5559], ["O", 0.2631, 0.4397, 0.656], ["O", 0.1794, 0.1242, 0.6041], ["O", 0.8209, 0.5407, 0.7742], ["O", 0.8709, 0.927, 0.493], ["O", 0.5407, 0.3888, 0.5146], ["Ti", 0.68, 0.1476, 0.5322], ["Ti", 0.8278, 0.8352, 0.9093], ["Nd", 0.5529, 0.9352, 0.5949], ["Ti", 0.8606, 0.4256, 0.9215], ["O", 0.7004, 0.6172, 0.5913], ["O", 0.7371, 0.7413, 0.745], ["O", 0.6024, 0.3403, 0.7945], ["O", 0.4405, 0.5471, 0.6859], ["O", 0.1564, 0.6343, 0.6974], ["O", 0.7154, 0.9377, 0.8594], ["O", 0.9116, 0.7526, 0.8607], ["O", 0.7129, 0.7415, 0.9162], ["O", 0.1906, 0.8547, 0.5483], ["O", 0.5826, 0.8564, 0.7869], ["O", 0.6029, 0.5494, 0.7558], ["Ti", 0.3507, 0.1342, 0.7339], ["O", 0.791, 0.9765, 0.9366], ["O", 0.5829, 0.1019, 0.8268], ["Ti", 0.8162, 0.6357, 0.7217], ["O", 0.108, 0.4728, 0.7572], ["Ti", 0.3123, 0.1441, 0.635], ["O", 0.1163, 0.5533, 0.489], ["O", 0.2576, 0.0566, 0.6849], ["O", 0.0074, 0.489, 0.6542], ["O", 0.4849, 0.4616, 0.5979], ["O", 0.0533, 0.2225, 0.9635], ["Ti", 0.4751, 0.3659, 0.9016], ["O", 0.8339, 0.3091, 0.7942], ["O", 0.3516, 0.6448, 0.6148], ["O", 0.1726, 0.2823, 0.7956], ["O", 0.4018, 0.2291, 0.7782], ["Ti", 0.6998, 0.4233, 0.6669], ["O", 0.4527, 0.0152, 0.7312], ["O", 0.494, 0.623, 0.5245], ["O", 0.4194, 0.051, 0.6203], ["O", 0.2331, 0.0768, 0.766], ["O", 0.5885, 0.2807, 0.8797], ["Ti", 0.0758, 0.7287, 0.8416], ["O", 0.9999, 0.6149, 0.8094], ["O", 0.3313, 0.812, 0.6599], ["O", 0.8964, 0.518, 0.5594], ["O", 0.6348, 0.1291, 0.4781], ["Ti", 0.7776, 0.6023, 0.5419], ["O", 0.8112, 0.2221, 0.5199], ["O", 0.5803, 0.6416, 0.9794], ["O", 0.573, 0.7606, 0.6432], ["O", 0.7041, 0.5701, 0.493], ["O", 0.2569, 0.049, 0.8485], ["Ti", 0.3404, 0.9267, 0.5264], ["Ti", 0.2388, 0.9556, 0.7998], ["Nd", 0.0085, 0.3816, 0.8092], ["O", 0.257, 0.6375, 0.5422], ["O", 0.3343, 0.4331, 0.5407], ["Nd", 0.3444, 0.6422, 0.8549], ["O", 0.1384, 0.6726, 0.9792], ["O", 0.2743, 0.8703, 0.7418], ["O", 0.0347, 0.129, 0.497], ["Ti", 0.7353, 0.3988, 0.771], ["O", 0.1846, 0.9129, 0.6213], ["O", 0.4892, 0.9927, 0.5237], ["Ti", 0.1348, 0.9985, 0.5747], ["Ti", 0.2892, 0.3626, 0.8068], ["O", 0.6341, 0.1431, 0.9685], ["O", 0.283, 0.8238, 0.8842], ["O", 0.1177, 0.6945, 0.624], ["O", 0.0544, 0.0649, 0.8951], ["O", 0.0738, 0.8633, 0.6908], ["O", 0.7622, 0.8412, 0.6031], ["O", 0.358, 0.4705, 0.77], ["O", 0.5087, 0.5159, 0.8958], ["Ti", 0.4071, 0.3745, 0.6541], ["Ti", 0.4784, 0.34, 0.5625], ["O", 0.972, 0.2925, 0.5772], ["O", 0.388, 0.9095, 0.8083], ["Ti", 0.1512, 0.5359, 0.6439], ["Ti", 0.8491, 0.6189, 0.8323], ["Ti", 0.9411, 0.4277, 0.6035], ["O", 0.241, 0.0552, 0.5279], ["O", 0.9711, 0.6739, 0.7305], ["Ti", 0.6203, 0.6975, 0.7856], ["O", 0.8704, 0.2652, 0.9027], ["O", 0.7292, 0.5112, 0.9354], ["Ti", 0.1086, 0.6164, 0.7559], ["Ti", 0.1386, 0.4808, 0.8982], ["O", 0.6949, 0.6643, 0.8323], ["O", 0.9275, 0.7957, 0.9492], ["O", 0.4631, 0.7352, 0.7223], ["Ti", 0.5157, 0.2439, 0.8211], ["O", 0.2538, 0.477, 0.9334], ["O", 0.0902, 0.3276, 0.8808], ["O", 0.1913, 0.6951, 0.7995], ["O", 0.977, 0.9664, 0.5711], ["Ti", 0.3972, 0.5745, 0.5622], ["O", 0.1165, 0.4803, 0.5863], ["O", 0.4043, 0.8473, 0.978], ["O", 0.8566, 0.3708, 0.98], ["O", 0.8226, 0.7491, 0.5311], ["O", 0.3911, 0.8373, 0.5739], ["O", 0.392, 0.3191, 0.8527], ["Ti", 0.4537, 0.5694, 0.7458], ["Ti", 0.1815, 0.473, 0.5351], ["O", 0.2736, 0.987, 0.9349], ["Ti", 0.7259, 0.7143, 0.6338], ["O", 0.1332, 0.3263, 0.5173], ["Ti", 0.0218, 0.2118, 0.9094], ["Ti", 0.0279, 0.7267, 0.675], ["O", 0.1169, 0.8885, 0.8354], ["Ti", 0.5783, 0.9489, 0.8376], ["O", 0.3616, 0.2413, 0.6866], ["O", 0.4634, 0.6684, 0.7971], ["Ti", 0.2247, 0.9065, 0.6856], ["Ti", 0.1811, 0.9742, 0.8862], ["Nd", 0.7099, 0.1264, 0.8969], ["O", 0.4786, 0.7302, 0.9069], ["O", 0.5007, 0.9582, 0.8894], ["O", 0.1341, 0.6433, 0.8824], ["O", 0.8014, 0.3913, 0.6255], ["O", 0.3418, 0.8568, 0.4787], ["O", 0.9235, 0.3736, 0.4815], ["Ti", 0.9742, 0.2666, 0.5213], ["O", 0.5791, 0.2145, 0.5675], ["Ti", 0.845, 0.9066, 0.5537]]}, "structure_after_r2scan": {"lattice_angstrom": [[11.782, 0.0, 0.0], [0.0, 11.782, 0.0], [0.0, 0.0, 31.589]], "sites_fractional": [["Ga", 0.9776, 0.0138, 0.463], ["In", 0.2077, 0.1949, 0.4811], ["Ga", 0.0144, 0.4804, 0.4526], ["In", 0.2307, 0.7102, 0.4764], ["Ga", 0.524, 0.0241, 0.4667], ["In", 0.7686, 0.2735, 0.4552], ["Ga", 0.5449, 0.5167, 0.4812], ["In", 0.7897, 0.7831, 0.4635], ["As", 0.134, 0.3478, 0.4152], ["As", 0.379, 0.1308, 0.4267], ["As", 0.1081, 0.8678, 0.428], ["As", 0.3889, 0.614, 0.4267], ["As", 0.6128, 0.389, 0.4194], ["As", 0.881, 0.1285, 0.4109], ["As", 0.6134, 0.8696, 0.4242], ["As", 0.8937, 0.6277, 0.4183], ["Ga", 0.0039, 0.2512, 0.3692], ["In", 0.2477, 0.9947, 0.3784], ["Ga", 0.0045, 0.7555, 0.3729], ["In", 0.2567, 0.5001, 0.3747], ["Ga", 0.4986, 0.2541, 0.3755], ["In", 0.741, 0.9922, 0.3725], ["Ga", 0.4906, 0.7421, 0.3763], ["In", 0.7515, 0.5041, 0.3727], ["As", 0.1151, 0.125, 0.3263], ["As", 0.385, 0.375, 0.3263], ["As", 0.1151, 0.625, 0.3263], ["As", 0.385, 0.875, 0.3263], ["As", 0.6151, 0.125, 0.3263], ["As", 0.885, 0.375, 0.3263], ["As", 0.6151, 0.625, 0.3263], ["As", 0.885, 0.875, 0.3263], ["Ga", 0.0, 0.0, 0.2797], ["In", 0.25, 0.25, 0.2797], ["Ga", 0.0, 0.5, 0.2797], ["In", 0.25, 0.75, 0.2797], ["Ga", 0.5, 0.0, 0.2797], ["In", 0.75, 0.25, 0.2797], ["Ga", 0.5, 0.5, 0.2797], ["In", 0.75, 0.75, 0.2797], ["As", 0.1151, 0.375, 0.2331], ["As", 0.385, 0.125, 0.2331], ["As", 0.1151, 0.875, 0.2331], ["As", 0.385, 0.625, 0.2331], ["As", 0.6151, 0.375, 0.2331], ["As", 0.885, 0.125, 0.2331], ["As", 0.6151, 0.875, 0.2331], ["As", 0.885, 0.625, 0.2331], ["Ga", 0.0, 0.25, 0.1865], ["In", 0.25, 0.0, 0.1865], ["Ga", 0.0, 0.75, 0.1865], ["In", 0.25, 0.5, 0.1865], ["Ga", 0.5, 0.25, 0.1865], ["In", 0.75, 0.0, 0.1865], ["Ga", 0.5, 0.75, 0.1865], ["In", 0.75, 0.5, 0.1865], ["As", 0.1151, 0.125, 0.1399], ["As", 0.385, 0.375, 0.1399], ["As", 0.1151, 0.625, 0.1399], ["As", 0.385, 0.875, 0.1399], ["As", 0.6151, 0.125, 0.1399], ["As", 0.885, 0.375, 0.1399], ["As", 0.6151, 0.625, 0.1399], ["As", 0.885, 0.875, 0.1399], ["Ga", 0.0016, 0.0019, 0.0924], ["In", 0.2516, 0.2488, 0.0906], ["Ga", 0.9974, 0.5041, 0.0933], ["In", 0.2433, 0.7544, 0.0921], ["Ga", 0.5, 0.0009, 0.0934], ["In", 0.7484, 0.2514, 0.0933], ["Ga", 0.4978, 0.4979, 0.0938], ["In", 0.7543, 0.7482, 0.0929], ["As", 0.1134, 0.3842, 0.0467], ["As", 0.3921, 0.1213, 0.0422], ["As", 0.1093, 0.8788, 0.0423], ["As", 0.3752, 0.6156, 0.0487], ["As", 0.609, 0.372, 0.0461], ["As", 0.8825, 0.1253, 0.0463], ["As", 0.6182, 0.8759, 0.0478], ["As", 0.8864, 0.6276, 0.043], ["Ga", 0.972, 0.2806, 0.0059], ["In", 0.2798, 0.9662, 0.9996], ["Ga", 0.0138, 0.7354, 0.9932], ["In", 0.2216, 0.5275, 0.9974], ["Ga", 0.5289, 0.228, 0.9961], ["In", 0.7363, 0.013, 0.0001], ["Ga", 0.4957, 0.7431, 0.0096], ["In", 0.7425, 0.4993, 0.0021], ["Ti", 0.4262, 0.8666, 0.7564], ["O", 0.7106, 0.5819, 0.6779], ["O", 0.4609, 0.3092, 0.9537], ["O", 0.3754, 0.2847, 0.6113], ["O", 0.862, 0.723, 0.6654], ["Ti", 0.2452, 0.778, 0.5959], ["O", 0.9982, 0.48, 0.927], ["O", 0.7549, 0.3661, 0.7125], ["Ti", 0.4034, 0.864, 0.9172], ["O", 0.8581, 0.477, 0.8603], ["Ti", 0.4338, 0.6947, 0.6638], ["O", 0.2343, 0.463, 0.8459], ["Ti", 0.6018, 0.6278, 0.9226], ["O", 0.5552, 0.3668, 0.6639], ["O", 0.7194, 0.0141, 0.5568], ["O", 0.2543, 0.4398, 0.6573], ["O", 0.1864, 0.1249, 0.6037], ["O", 0.818, 0.5366, 0.7729], ["O", 0.8702, 0.9311, 0.4937], ["O", 0.5167, 0.3809, 0.5098], ["Ti", 0.6788, 0.1534, 0.5342], ["Ti", 0.8288, 0.8323, 0.91], ["Nd", 0.5521, 0.9308, 0.5928], ["Ti", 0.8612, 0.4164, 0.9207], ["O", 0.6976, 0.6208, 0.5917], ["O", 0.7304, 0.7386, 0.7467], ["O", 0.6142, 0.3311, 0.7942], ["O", 0.4322, 0.547, 0.6868], ["O", 0.1514, 0.6375, 0.6973], ["O", 0.7363, 0.9333, 0.8614], ["O", 0.9109, 0.7373, 0.8601], ["O", 0.7148, 0.7366, 0.9165], ["O", 0.187, 0.86, 0.5479], ["O", 0.5747, 0.8501, 0.7918], ["O", 0.5979, 0.5483, 0.7556], ["Ti", 0.3468, 0.1296, 0.7375], ["O", 0.7889, 0.9682, 0.9394], ["O", 0.5987, 0.0962, 0.8296], ["Ti", 0.8113, 0.636, 0.7219], ["O", 0.104, 0.4685, 0.7537], ["Ti", 0.3169, 0.1438, 0.6356], ["O", 0.1142, 0.5576, 0.4887], ["O", 0.2613, 0.0554, 0.6848], ["O", 0.9992, 0.4971, 0.6544], ["O", 0.4971, 0.4742, 0.5911], ["O", 0.0567, 0.2201, 0.9623], ["Ti", 0.4849, 0.36, 0.9017], ["O", 0.8514, 0.304, 0.789], ["O", 0.3483, 0.6447, 0.6152], ["O", 0.1798, 0.2812, 0.7953], ["O", 0.4086, 0.2193, 0.7813], ["Ti", 0.6949, 0.4266, 0.6654], ["O", 0.4484, 0.0111, 0.7364], ["O", 0.4853, 0.6251, 0.5207], ["O", 0.4256, 0.0531, 0.6206], ["O", 0.2262, 0.0731, 0.7661], ["O", 0.6011, 0.2775, 0.8801], ["Ti", 0.0733, 0.7169, 0.8416], ["O", 0.9989, 0.6003, 0.8092], ["O", 0.3258, 0.8107, 0.6601], ["O", 0.8959, 0.525, 0.5586], ["O", 0.6351, 0.1329, 0.4797], ["Ti", 0.7719, 0.6041, 0.5416], ["O", 0.8106, 0.2259, 0.5212], ["O", 0.5815, 0.6367, 0.9785], ["O", 0.5656, 0.7627, 0.6429], ["O", 0.6964, 0.5569, 0.496], ["O", 0.2532, 0.0391, 0.8473], ["Ti", 0.3385, 0.9288, 0.5258], ["Ti", 0.2266, 0.9452, 0.7987], ["Nd", 0.0177, 0.3816, 0.8087], ["O", 0.2507, 0.6464, 0.5432], ["O", 0.3261, 0.4401, 0.544], ["Nd", 0.342, 0.639, 0.8571], ["O", 0.1426, 0.6691, 0.9778], ["O", 0.2662, 0.8687, 0.7405], ["O", 0.0342, 0.1329, 0.4983], ["Ti", 0.7455, 0.3895, 0.7689], ["O", 0.1822, 0.9152, 0.6205], ["O", 0.4889, 0.9912, 0.5239], ["Ti", 0.1333, 0.0023, 0.5737], ["Ti", 0.2997, 0.3536, 0.8082], ["O", 0.6371, 0.1393, 0.9688], ["O", 0.2821, 0.8165, 0.8865], ["O", 0.1142, 0.6993, 0.6246], ["O", 0.0558, 0.055, 0.8968], ["O", 0.0667, 0.8671, 0.6901], ["O", 0.7546, 0.8436, 0.6027], ["O", 0.3608, 0.4566, 0.7688], ["O", 0.5079, 0.512, 0.8948], ["Ti", 0.3974, 0.3717, 0.66], ["Ti", 0.4751, 0.3467, 0.5624], ["O", 0.9711, 0.2994, 0.5779], ["O", 0.3661, 0.8847, 0.8092], ["Ti", 0.1449, 0.5385, 0.6443], ["Ti", 0.8477, 0.6068, 0.8324], ["Ti", 0.9364, 0.4348, 0.603], ["O", 0.2395, 0.0578, 0.5268], ["O", 0.9662, 0.6754, 0.7307], ["Ti", 0.6157, 0.6908, 0.7872], ["O", 0.8699, 0.251, 0.9035], ["O", 0.7309, 0.5034, 0.9341], ["Ti", 0.1039, 0.6123, 0.7546], ["Ti", 0.1408, 0.4711, 0.8984], ["O", 0.693, 0.654, 0.8331], ["O", 0.9337, 0.7913, 0.9476], ["O", 0.4563, 0.7337, 0.7237], ["Ti", 0.5284, 0.2365, 0.8224], ["O", 0.2513, 0.4678, 0.935], ["O", 0.0875, 0.3206, 0.8784], ["O", 0.1875, 0.6865, 0.7992], ["O", 0.9735, 0.9688, 0.5716], ["Ti", 0.3955, 0.5798, 0.5613], ["O", 0.1102, 0.4866, 0.5873], ["O", 0.4085, 0.8434, 0.9772], ["O", 0.8591, 0.3656, 0.9792], ["O", 0.809, 0.7537, 0.53], ["O", 0.3876, 0.8374, 0.5737], ["O", 0.403, 0.3074, 0.8543], ["Ti", 0.4487, 0.5662, 0.7468], ["Ti", 0.1759, 0.4797, 0.5359], ["O", 0.2814, 0.9854, 0.9338], ["Ti", 0.72, 0.7178, 0.6341], ["O", 0.1307, 0.3326, 0.518], ["Ti", 0.0236, 0.2034, 0.9089], ["Ti", 0.0218, 0.73, 0.6751], ["O", 0.1127, 0.8777, 0.8362], ["Ti", 0.5986, 0.9425, 0.8401], ["O", 0.3599, 0.2411, 0.6904], ["O", 0.458, 0.6593, 0.7987], ["Ti", 0.219, 0.9075, 0.6838], ["Ti", 0.1834, 0.965, 0.8867], ["Nd", 0.7137, 0.1208, 0.9002], ["O", 0.479, 0.7242, 0.9062], ["O", 0.5112, 0.9485, 0.8884], ["O", 0.1367, 0.6326, 0.8817], ["O", 0.7949, 0.3981, 0.6234], ["O", 0.3399, 0.8571, 0.4787], ["O", 0.9217, 0.3748, 0.4813], ["Ti", 0.9731, 0.2711, 0.5218], ["O", 0.5802, 0.2249, 0.5683], ["Ti", 0.8407, 0.9105, 0.5541]]}, "definitions": "The barrier for holes is the channel's valence edge less the insulator's, and that for electrons is the insulator's conduction edge less the channel's. By our own rule, the glass's valence edge passes over one filled level for every 20 anions, which in oxides usually puts it 0.2 to 0.7 eV under the highest, and with nitrogen can put it further. Its conduction edge passes over up to as many empty levels that are spread over fewer than ten atoms.", "run_times": ["r²SCAN and HSE06 on the channel's crystal in our DFT code (8 atoms): 279 s on 16 vCPUs (AMD EPYC).", "melt, quench and vibrations of the glass with PET-MAD, 6 runs (103 atoms): 1,060 to 2,554 s each on 4 vCPUs (AMD EPYC, Intel Xeon).", "r²SCAN relaxation of the glass in our DFT code, 6 runs (103 atoms): 298 to 1,208 s each on 16 vCPUs (AMD EPYC, Intel Xeon).", "levels of the glass in our DFT code, once with HSE06 and twice with dielectric-dependent PBE0, 6 runs (103 atoms): 319 to 712 s each on 16 vCPUs (AMD EPYC, Intel Xeon).", "melt and quench of the insulator on the channel with PET-MAD, 10 runs (230 atoms): 731 to 1,534 s each on 16 vCPUs (AMD EPYC, Intel Xeon).", "r²SCAN relaxation of the stack in our DFT code, 10 runs (230 atoms): 352 to 694 s each on 16 vCPUs (Intel Xeon)."]}